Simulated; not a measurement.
{"formula": "Y6Ru2Cu", "space_group": "Immm", "property": "plasma frequency and Fermi velocity", "method": {"name": "r²SCAN", "program": "The DFT code and BoltzTraP2 26.3.1", "known_error": "In our tests on 28 metals, its plasma frequencies missed the measured ones by 13% in the median and were mostly too high, most of all in the magnets Fe and FeSn, at 1.7 and 2.6 times the measured."}, "notes": ["BoltzTraP2 interpolated the bands from 1530 irreducible k-points. The sums over the Fermi surface are at 300 K, without spin–orbit coupling. The plasma frequency is Drude's, unscreened. All electrons are taken to have one mean free path λ, which isn't calculated. Correlations that make electrons heavier are left out."], "values": {"plasma_frequency_eV": 1.63, "rms_fermi_velocity_1e5_m_per_s": 1.75, "resistivity_times_mean_free_path_1e-16_ohm_m2": 34.6, "lowest_plasma_frequency_eV": 1.34, "highest_plasma_frequency_eV": 1.79, "resistivity_times_mean_free_path_along_best_axis_1e-16_ohm_m2": 29.8, "resistivity_times_mean_free_path_along_worst_axis_1e-16_ohm_m2": 48.7}, "structure": {"cell": {"a": 9.44, "b": 9.386, "c": 10.16}, "sites": [["Y", "8l", 0, 0.1824, 0.1711], ["Y", "8m", 0.3098, 0, 0.246], ["Y", "8n", 0.3224, 0.2737, 0], ["Ru", "4e", 0.1831, 0, 0], ["Ru", "4i", 0, 0, 0.3772], ["Cu", "2b", 0, 0.5, 0.5], ["Cu", "2d", 0.5, 0, 0.5]], "relaxed_in": "r²SCAN", "starting_structure": "a calculated one from the Alexandria database"}, "ground_state": {"method": "r²SCAN", "program": "dft", "energy_above_hull_meV_per_atom": 72, "magnetic_order": "none"}, "notes_on_the_results": {"notes": ["The plasma frequency is 1.79 eV along b, 1.73 along c and 1.34 along a, with a root mean square of 1.63. On their own k-mesh, these sums have 0.84 states per eV and atom at the Fermi level.", "The resistivity times λ is 29.8 × 10⁻¹⁶ Ω m² along b, 30.6 along c and 48.7 along a, with a harmonic mean of 34.6."]}, "run_times": {"this_property": ["r²SCAN single point with band energies, 10 runs (18 atoms, 108 k-points): from 14 s (bands at 38 k-points) to 3.0 min (bands at 765 k-points) on 16 vCPUs (Intel Xeon), summing to 16 min.", "BoltzTraP2, band interpolation and Boltzmann transport, 5 runs (18 atoms): from 2 s (10 bands, 38 irreducible k-points) to 13 s (10 bands, 1,530 irreducible k-points) on 4 vCPUs (AMD EPYC), summing to 23 s.", "Together these used 4.2 vCPU-hours."]}}